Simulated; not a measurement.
{"formula": "BaC2", "space_group": "I4/mmm", "property": "Bader charges", "method": {"name": "r²SCAN, with Bader's analysis of the density", "program": "our DFT code", "known_error": "In our tests on over 100 crystals, our DFT code's and VASP's mean charges of an element differed by 0.01 e in the median, and by about 0.3 e at most, in perchlorates, where our DFT code's match a calculation with all the electrons."}, "notes": ["A Bader charge is not an oxidation state: in a salt it's usually smaller, and in an alloy it also counts how the atoms share the space.", "Our own script averages the atoms' charges, and gives any maximum of the density on a bond between two like atoms of a non-metal or metalloid to those atoms.", "The remaining notes are on the crystal's structure and ground state.", "A real form can lie above another if it is made at high pressure or temperature. DFT can also misrank two forms, as r²SCAN puts rutile above anatase, and hcp Co above bcc.", "The gap in r²SCAN is typically 20 to 30% too narrow, by our tests."], "values": {"mean_charges_e": {"Ba": 1.57, "C": -0.78}, "mean_basin_volumes_Å3": {"Ba": 27.5, "C": 21.0}}, "structure": {"cell": {"a": 4.378, "c": 7.243}, "sites": [["Ba", "2a", 0, 0, 0], ["C", "4e", 0, 0, 0.4134]], "relaxed_in": "r²SCAN", "starting_structure": "a calculated one from the Materials Project"}, "ground_state": {"method": "r²SCAN", "program": "our DFT code", "energy_above_hull_meV_per_atom": 51, "magnetic_order": "none"}, "notes_on_the_results": {"notes": ["The remaining notes are on the crystal's structure and ground state.", "Another structure of this formula, one from the Materials Project in space group C2/c, lies 6 meV per atom below the crystal."]}, "run_times": {"this_property": ["Our DFT code, r²SCAN single point with Bader charges (3 atoms, 600 k-points): 3 s on 4 vCPUs (AMD EPYC)."]}}